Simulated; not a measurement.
{"title": "A matched pair for the selective deposition of Mo: MoO₂Cl₂, with BuPO₃H₂ as the inhibitor, on TiN(100) and on Al₂O₃", "precursor": "MoO₂Cl₂ [dichlorodioxomolybdenum]", "inhibitor": "BuPO₃H₂ [butylphosphonic acid]", "co-reactant": "H₂ [hydrogen]", "series": ["Selective deposition: each precursor, after BuPO₃H₂ [butylphosphonic acid], on two surfaces. The first is bare TiN(100), and the second is amorphous Al₂O₃ with 7.2 OH per nm²", "Selective deposition: MoO₂Cl₂ [dichlorodioxomolybdenum], after each inhibitor, on two surfaces. The first is bare TiN(100), and the second is amorphous Al₂O₃ with 7.2 OH per nm²"], "method": "Plane-wave PAW DFT, on periodic slabs. Learned potentials quenched any glass and proposed the poses and paths, and r²SCAN+rVV10 refined the lowest, so it gives the structures, bond lengths and charges. The other functionals' energies are single points on those structures, with hybrids only where the slab has a gap. A lower pose or path may exist, and only a few sorts of first reaction were searched. On a layer those were up to three sorts at what is left of the surface, and one attack on the inhibitor.", "known_errors": "Such calculations failed our test of whether they predict a measured selectivity. A kinetic rule, which we fixed beforehand, turned their energies into a call of growth on one surface, on the other, or with no selectivity. It was right for 22 of 50 published cases (44%), where always saying “no selectivity” is right for 25. Of the 25 selective cases it got 6 and had 3 backwards, and it called 9 of the other 25 selective. Where all the functionals agreed it was right for 19 of 38. On 24 further cases it got 11, as does that same guess. This tests the slabs, the energies and that rule together, and says nothing of any one energy's accuracy. The simpler comparisons of rates that are given here weren't tested themselves, and neither they nor the methods' agreement should be read as a forecast of whether or where a film grows. Each surface is one small, ideal patch, which is taken to stay as it is. A rate is that of the most reactive site that was found, however scarce, so a face with few such sites can seem as reactive as one with many. Steps, grain boundaries, dirt, later reactions, the precursor's decomposition in the gas and the growth of nuclei are left out, so a ratio of first steps' rates isn't a film's selectivity. This method's transition states missed our check against measurements: r²SCAN+rVV10 put 18 of 19, mostly of small molecules on silicon and metals, lower against the gas than experiments do, and was off by 0.38 eV on average (76% of their mean size, or 3.7 decades in a rate at 250 °C), and rev-vdW-DF2 by 0.30 eV (59%). A second check judged r²SCAN+rVV10's mean errors by pass marks that we fixed beforehand. Its measurements are mostly of small molecules, and its desorptions mostly of weakly bound ones, near 200 K. The 55 free-energy barriers to desorption from metals were 22% off, mostly too high, which passes, but is no better than guessing one value for all (rev-vdW-DF2 was 30% off, mostly too low, and misses). Without Au and Ag r²SCAN+rVV10's error is 32%, which would miss. The 31 on bare oxides and graphite were 18% off, which passes (rev-vdW-DF2 was 29% off, and misses). The 20 prefactors of desorption were 1.5 decades off, mostly too high, which only just passes, but is no better than guessing one value for all. The 16 free-energy barriers to a first reaction on metals were 26% off, mostly too low, which misses (rev-vdW-DF2 was 26% off, mostly too low, and misses). The 14 free-energy barriers to a layer's decomposition on metals were 51% off, mostly too high, which misses, and is no better than guessing one value for all (rev-vdW-DF2 was 50% off, and misses). The worst was four times too high, in a perfect layer that left its fragments no free site, and 3 more layers gave no value. The 10 chances that a precursor reacts at a collision were 4.2 decades off, too high in 8, which misses, and is no better than guessing one value for all (rev-vdW-DF2 was 4.0 decades off, too high in 8, and misses). About half of those references are our estimates from the dose that saturates a face, whereas the calculation is for its best site. The 12 chances that H₂ or CH₄ reacts at a collision with a metal were 1.6 decades off, too high in 12, which passes (rev-vdW-DF2 was 1.0 decades off, too high in 10, and passes). The 43 full layers' densities were 27% off, which misses. On metals the outcome was right for 42 of 43 molecules that react on heating, and 18 of 27 that leave whole, which misses. Another 5 of its slowest cases hadn't ended. No rate was checked for a precursor of Mo, Ru or Hf, on a native oxide, or for any precursor on a layer. The Al₂O₃ slab isn't in its lowest form. The values here count from the slab as it was prepared, unless they say otherwise.", "definitions": "Energies are electronic ones, in eV, with no zero-point term. A binding energy, a top and a reaction energy count from the surface and the molecule apart, and are negative where they lie lower. A reaction's top is its highest saddle, or what stands in for one, and its products may lie higher still. Its barrier is that top above the whole molecule's bound state, as it's given. No barrier was searched between that state and the gas or a path's start, so the desorption barrier is taken as the binding's size. A reaction's values are those of the site where its path was followed, and its product may lie lower at another. A table of the fastest reaction's rates takes each method's own fastest at each temperature. But on a layer each reaction's way in from the gas was followed too, and gives the top where it's the harder step. A layer's loss counts from the intact layer, with any co-reactant apart. It's that of one of the better-held molecules, so a weaker one may go sooner, and the last ones later. A method that has no value for it is given r²SCAN+rVV10's in the fates. Those and the uptakes are a freshly dosed layer's, before any co-reactant. A star marks what is bound to the surface, and ·H a molecule or ligand that has taken up a hydrogen.", "rates": {"about": "Rates are by transition-state theory, from each named method's energies on r²SCAN+rVV10's structures, with a value for each temperature. The spread is the range of the methods' logarithms. rev-vdW-DF2 and optB88-vdW are close kin, so their agreement shows little. Gases are ideal, with their translation, rigid rotation, symmetry number and spin. Calculated vibrations are r²SCAN+rVV10's harmonic ones, of the whole molecule and of the surface's light atoms that it engages. A small imaginary one counts as real, and any under 50 cm⁻¹ is raised to that. Vibrations from the clean face are r²SCAN+rVV10's harmonic ones for the same sort of state without the inhibitor, so they leave out any entropy that crowding takes. Estimated vibrations come from a rule of ours, which turns a gas's rigid motions into soft vibrations and is fitted to calculated ones, so their prefactors are only typical ones. On 919 calculated states, most of them outside that fit, it misses the free energy's thermal part by 12% on average (about 13-fold in a rate at 280 °C), and by far more with bulky ligands, so it's shifted to match a like calculated state where there is one. Every site is taken to cover 0.2 nm², to match the calculated one, to ignore its neighbours and to trap each molecule that strikes it while it's empty. Desorption follows from that by detailed balance. “At once” marks a constant over kT/h, about 10¹³ s⁻¹, where this theory fails and no spread is given. A reaction's rate is how fast an unreacted site is converted for good, if that were its only reaction. A product can fall back until its by-product leaves, or until a further step uses it up, which is assumed to take a second. Only the time that a site spends unreacted is counted, so a rate can exceed that step's. A reaction with no barrier, whose product lies below the bound molecule, is taken straight from the gas, with no wait as that molecule, so its rate is an upper limit. A layer's group that leaves as a molecule counts as lost only once it's in the gas. An H atom that splits off an arriving molecule on a metal is assumed not to return. The rate includes the wait for a molecule, so it can't exceed the collisions, and methods that all reach that limit may still differ on the barrier. Tunnelling, other conformers and a weakly bound molecule's free gliding are left out, so the spread isn't the whole error. These are single steps on an ideal face, and not rates of growth.", "celsius": [250, 400, 550], "pressures_Pa": {"precursor": 10, "inhibitor": 100, "co-reactant": 100}}, "surfaces": {"TiN(100)": {"is": "bare TiN(100)", "work_function_eV": {"r²SCAN+rVV10": 2.79}}, "Al₂O₃": {"is": "amorphous Al₂O₃ with 7.2 OH per nm²", "note": "This is one patch of 1.1 nm² of one glass, whose sites differ from each other and from other patches'.", "slab's_band_edges_from_the_vacuum_eV": {"r²SCAN+rVV10": {"highest_filled": -6.72, "lowest_empty": -2.14}, "HSE06-D3(BJ)": {"highest_filled": -7.6, "lowest_empty": -1.92}}}}, "precursor_on_the_clean_surfaces": {"TiN(100)": {"cell": "1.16 nm², 104 atoms before the gas, 3×3 k-points and 540 eV", "whole_molecule": {"held_by": "2 bonds between its O and the face's Ti, 1 bond between its Mo and the face's N and 2 bonds between its Cl and the face's Ti", "shortest_distances_Å": {"its O to the face's Ti": 1.91, "its Mo to the face's N": 2.03, "its Cl to the face's Ti": 2.45}, "its_most_stretched_bond": "Mo–Cl, by 13%", "bader_charge_of_the_bound_molecule_e": -1.6, "binding_energy_eV": {"r²SCAN+rVV10": -4.87, "rev-vdW-DF2": -4.16, "optB88-vdW": -4.36, "spread": "0.71 eV (15%)"}, "vibrations": "calculated", "desorption": {"log10_prefactor_per_second_at_400_C": 18.5, "log10_rate_constant_per_second": {"r²SCAN+rVV10": [-27.1, -16.9, -10.5], "rev-vdW-DF2": [-20.3, -11.6, -6.1], "optB88-vdW": [-22.2, -13.1, -7.4], "spread": [6.8, 5.3, 4.4]}}}, "fastest_reaction_by_r²SCAN+rVV10_at_400_C": {"equation": "MoO₂Cl₂ → MoO₂Cl* + Cl*", "doubts": ["Some of these results are doubtful; see the notes after them."], "sort": "scission of its Mo–Cl bond", "lengths_at_its_top_Å": {"Mo–Cl, parting": 4.0}, "bader_charge_of_the_gas's_atoms_at_its_end_e": -1.69, "reaction_energy_eV": {"r²SCAN+rVV10": -4.26, "rev-vdW-DF2": -3.53, "optB88-vdW": -3.77, "spread": "0.73 eV (17%)"}, "vibrations": "calculated", "log10_prefactor_per_second_at_400_C": 12.6, "notes_on_the_results": {"doubts": ["By r²SCAN+rVV10 at 400 °C its product mostly falls back, so its rate rests on the assumed further step, and would be higher if that is quicker."]}}}, "Al₂O₃": "It isn't given here."}, "inhibitor_on_the_clean_surfaces": {"TiN(100)": {"cell": "1.16 nm², 104 atoms before the gas, 3×3 k-points and 540 eV", "whole_molecule": {"held_by": "1 bond between its P and the face's N and 3 bonds between its O and the face's Ti", "shortest_distances_Å": {"its P to the face's N": 1.66, "its O to the face's Ti": 2.11}, "its_most_stretched_bond": "P–O, by 15%", "bader_charge_of_the_bound_molecule_e": -0.02, "binding_energy_eV": {"r²SCAN+rVV10": -1.8, "rev-vdW-DF2": -1.46, "optB88-vdW": -1.58, "spread": "0.34 eV (19%)"}, "vibrations": "calculated", "desorption": {"log10_prefactor_per_second_at_400_C": 20.7, "log10_rate_constant_per_second": {"r²SCAN+rVV10": [4.7, 8.3, 10.5], "rev-vdW-DF2": [7.9, 10.8, 12.5], "optB88-vdW": [6.7, 9.9, 11.8], "spread": [3.2, 2.5, 2.0]}}}, "fastest_reaction_by_r²SCAN+rVV10_at_400_C": {"equation": "BuPO₃H₂ → O₂P(OH)Bu* + H*, by O–H scission, with the H going to the face's N", "doubts": ["Some of these results are doubtful; see the notes after them."], "sort": "scission of its O–H bond at the face's N", "bader_charge_of_the_gas's_atoms_at_its_end_e": -0.43, "reaction_energy_eV": {"r²SCAN+rVV10": -2.67, "rev-vdW-DF2": -2.26, "optB88-vdW": -2.5, "spread": "0.41 eV (15%)"}, "vibrations": "calculated", "notes_on_the_results": {"doubts": ["No barrier was found on the path to its product, so its rate is an upper limit."]}}, "notes_on_the_results": {"doubts": ["The bound molecule's P has become five-fold, by a covalent bond to the face's N. The binding includes that addition, and no barrier to it was searched for."]}}, "Al₂O₃": {"cell": "1.11 nm², 111 atoms before the gas, 1×1 k-points and 540 eV", "whole_molecule": {"held_by": "1 bond between its O and the face's Al, 2 hydrogen bonds between its H and the face's O and 1 hydrogen bond between its O and the face's H", "shortest_distances_Å": {"its O to the face's Al": 1.85, "its H to the face's O": 1.35, "its O to the face's H": 1.85}, "its_most_stretched_bond": "O–H, by 15%", "bader_charge_of_the_bound_molecule_e": -0.11, "binding_energy_eV": {"r²SCAN+rVV10": -2.61, "rev-vdW-DF2": -2.4, "optB88-vdW": -2.61, "HSE06-D3(BJ)": -2.58, "ωB97M-V": -2.54, "spread": "0.21 eV (8%)"}, "vibrations": "calculated", "desorption": {"log10_prefactor_per_second_at_400_C": 22.0, "log10_rate_constant_per_second": {"r²SCAN+rVV10": [-2.8, 2.8, 6.3], "rev-vdW-DF2": [-0.7, 4.4, 7.6], "optB88-vdW": [-2.8, 2.8, 6.2], "HSE06-D3(BJ)": [-2.5, 3.0, 6.4], "ωB97M-V": [-2.1, 3.3, 6.7], "spread": [2.1, 1.6, 1.4]}}}, "fastest_reaction_by_r²SCAN+rVV10_at_400_C": {"equation": "OH* + BuPO₃H₂ → O₂P(OH)Bu* + H₂O (one of its paths)", "doubts": ["Some of these results are doubtful; see the notes after them."], "sort": "condensation of its O–H with the face's O–H group", "lengths_at_its_top_Å": {"O–H, parting": 1.71, "H–O, forming": 1.0, "Al–O, forming": 2.42}, "reaction_energy_with_the_by_product_in_the_gas_eV": {"r²SCAN+rVV10": -1.39, "rev-vdW-DF2": -1.21, "optB88-vdW": -1.38, "HSE06-D3(BJ)": -1.47, "ωB97M-V": -1.46, "spread": "0.26 eV (19%)"}, "the_same_with_the_product_settled_to_a_lower_form_which_the_rates_do_not_use_eV": {"r²SCAN+rVV10": -1.75, "rev-vdW-DF2": -1.56, "optB88-vdW": -1.75, "HSE06-D3(BJ)": -1.79, "ωB97M-V": -1.86, "spread": "0.30 eV (17%)"}, "desorption_barrier_of_the_by_product_eV": {"r²SCAN+rVV10": 1.06, "rev-vdW-DF2": 0.96, "optB88-vdW": 1.01, "HSE06-D3(BJ)": 0.94, "ωB97M-V": 1.0, "spread": "0.12 eV (11%)"}, "vibrations": "calculated", "log10_prefactor_per_second_at_400_C": 13.7, "notes_on_the_results": {"doubts": ["On its path the molecule comes near its periodic image, so the values include that contact."]}}, "other_reactions": [{"equation": "BuPO₃H₂ → O₂P(OH)Bu* + H*, by O–H scission", "doubts": ["Some of these results are doubtful; see the notes after them."], "notes_on_the_results": {"doubts": ["At 400 °C its product mostly falls back.", "Its reaction energy is that of a lower form of the product, to which no way was calculated."]}}, {"equation": "OH* + BuPO₃H₂ → O₂P(OH)Bu* + H₂O (one of its paths)", "doubts": ["Some of these results are doubtful; see the notes after them."], "r²SCAN+rVV10": {"reaction_energy_with_the_by_product_in_the_gas_eV": -0.49, "the_same_with_the_product_settled_to_a_lower_form_which_the_rates_do_not_use_eV": -1.19}, "notes_on_the_results": {"doubts": ["No barrier was found.", "Its rate has the by-product leave before the product takes its settled form, which has more bonds to the face. If the two go together, the reaction may last more readily than its rate says, by up to 6.3 decades in r²SCAN+rVV10 at 250 °C."]}}]}}, "inhibitor_layers": {"TiN(100)": {"form": "a layer of PC₄H₁₀O₃ from BuPO₃H₂, held by O–Ti bonds (BuPO₃H₂ → PC₄H₁₀O₃* + ½ H₂)", "doubts": ["Some of these results are doubtful; see the notes after them."], "molecules_in_the_cell": 10, "molecules_per_nm2": 5.6, "height_Å": 8.7, "bonds_to_the_face": {"O–Ti": {"for_each_molecule": 2.0, "mean_Å": 2.04}}, "share_of_the_face_hidden_from_above": 1.0, "widest_opening_from_above_Å": 0.0, "widest_opening_with_one_missing_Å": 1.9, "energy_of_adding_the_first_eV": {"r²SCAN+rVV10": -3.25, "rev-vdW-DF2": -2.82, "optB88-vdW": -3.09, "spread": "0.43 eV (13%)"}, "loss_by_heat": {"equation": "2 PC₄H₁₀O₃* → PC₄H₁₀O₂* + PC₄H₉O₃* + HO*", "doubts": ["An acid's layer on a metal may also decompose by C–H scission, which wasn't searched, and so may go far sooner than this.", "Some of these results are doubtful; see the notes after them."], "reaction_energy_eV": {"r²SCAN+rVV10": 2.65, "rev-vdW-DF2": 2.56, "optB88-vdW": 2.51, "spread": "0.14 eV (5%)"}, "vibrations": "calculated and estimated", "log10_rate_of_crossing_its_top_per_molecule_per_second": {"r²SCAN+rVV10": [-12.8, -7.0, -3.3], "rev-vdW-DF2": [-11.9, -6.2, -2.7], "optB88-vdW": [-11.7, -6.2, -2.6], "spread": [1.1, 0.8, 0.7]}, "notes_on_the_results": {"doubts": ["By r²SCAN+rVV10 at 400 °C its product mostly falls back, so its rate of crossing is an upper limit on its decomposing by this path.", "In 2 PC₄H₁₀O₃* → PC₄H₁₀O₂* + PC₄H₉O₃* + HO* nothing was followed to the gas. Its products lie where the path ended, which may be far above their lowest places. So the molecule may decompose nearly as fast as it crosses that top."]}}, "loss_by_H₂": {"equation": "C₄H₁₀O₃P* + H₂ → BuPO₃H₂ + H*", "doubts": ["Some of these results are doubtful; see the notes after them."], "reaction_energy_with_the_by_product_in_the_gas_eV": {"r²SCAN+rVV10": 4.03, "rev-vdW-DF2": 3.61, "optB88-vdW": 4.04, "spread": "0.43 eV (11%)"}, "vibrations": "calculated", "log10_rate_per_molecule_per_second": {"r²SCAN+rVV10": [-26.5, -17.8, -13.1], "rev-vdW-DF2": [-22.6, -16.4, -12.8], "optB88-vdW": [-26.5, -17.8, -13.2], "spread": [3.9, 1.4, 0.4]}, "notes_on_the_results": {"doubts": ["A stretch of its way has no located saddle, and a higher one may lie there.", "This is of H₂'s binding. No bound state of the whole molecule was found."]}}, "notes_on_the_results": {"doubts": ["The program warned of the cell with 6 molecules (density in vacuum).", "The program warned of the cell with 7 molecules (density in vacuum).", "The program warned of the cell with 8 molecules (density in vacuum).", "The program warned of the cell with 9 molecules (density in vacuum).", "The program warned of the cell with 10 molecules (density in vacuum).", "The program warned of the cell with 11 molecules (density in vacuum).", "The program warned of the layer with a hole (density in vacuum)."]}}}, "precursor_on_a_full_layer": {"TiN(100)": {"whole_molecule": {"held_by": "no bond or hydrogen bond, going by distances", "shortest_distances_Å": {"its Mo to an inhibitor's H": 2.94}, "height_of_its_Mo_above_the_undisturbed_layer's_highest_heavy_atom_Å": 3.0, "bader_charge_of_the_bound_molecule_e": -0.31, "binding_energy_eV": {"r²SCAN+rVV10": -0.52, "rev-vdW-DF2": -0.43, "optB88-vdW": -0.57, "spread": "0.14 eV (27%)"}, "vibrations": "estimated", "desorption": {"log10_rate_constant_per_second": {"r²SCAN+rVV10": [12.8, "at once", "at once"], "rev-vdW-DF2": ["at once", "at once", "at once"], "optB88-vdW": [12.3, "at once", "at once"]}}}, "fastest_reaction_by_r²SCAN+rVV10_at_400_C": {"equation": "[C₄H₉O₃P]H* + MoO₂Cl₂ → [C₄H₉O₃P]MoOCl₂(OH)*, where the inhibitor's group is in square brackets", "doubts": ["Its way in between the inhibitors wasn't followed all the way from the gas, and may have a higher point.", "Some of these results are doubtful; see the notes after them."], "sort": "an attack at the inhibitor's own O–H", "lengths_at_its_top_Å": {"O–H, parting": 1.74, "H–O, forming": 0.98, "Mo–O, forming": 2.86}, "reaction_energy_eV": {"r²SCAN+rVV10": 1.73, "rev-vdW-DF2": 2.45, "optB88-vdW": 2.16, "spread": "0.72 eV (42%)"}, "vibrations": "estimated", "log10_prefactor_per_second_at_400_C": 10.5, "notes_on_the_results": {"doubts": ["By r²SCAN+rVV10 at 400 °C its product mostly falls back, so its rate rests on the assumed further step, and would be higher if that is quicker."]}}}, "Al₂O₃": {"note": "These take the layer as given, though r²SCAN+rVV10 doesn't show it to stay at 250 or 400 or 550 °C.", "cell": "1.11 nm², with 207 atoms in the slab and its layer, 1×1 k-points and a cutoff of 540 eV", "whole_molecule": {"held_by": "no bond or hydrogen bond, going by distances", "shortest_distances_Å": {"its Mo to an inhibitor's H": 2.92}, "height_of_its_Mo_above_the_undisturbed_layer's_highest_heavy_atom_Å": -1.2, "bader_charge_of_the_bound_molecule_e": -0.01, "binding_energy_eV": {"r²SCAN+rVV10": -0.44, "rev-vdW-DF2": -0.31, "optB88-vdW": -0.56, "HSE06-D3(BJ)": -0.46, "ωB97M-V": -0.52, "spread": "0.25 eV (57%)"}, "vibrations": "estimated", "desorption": {"log10_rate_constant_per_second": {"r²SCAN+rVV10": ["at once", "at once", "at once"], "rev-vdW-DF2": ["at once", "at once", "at once"], "optB88-vdW": [12.4, "at once", "at once"], "HSE06-D3(BJ)": ["at once", "at once", "at once"], "ωB97M-V": [12.8, "at once", "at once"]}}}, "fastest_reaction_by_r²SCAN+rVV10_at_400_C": {"equation": "[C₄H₉O₃P]H* + MoO₂Cl₂ → [C₄H₉O₃P]MoOCl₂(OH)*, where the inhibitor's group is in square brackets", "doubts": ["Some of these results are doubtful; see the notes after them."], "sort": "an attack at the inhibitor's own O–H", "lengths_at_its_top_Å": {"O–H, parting": 1.3, "H–O, forming": 1.16, "Mo–O, forming": 2.17}, "reaction_energy_eV": {"r²SCAN+rVV10": -0.11, "rev-vdW-DF2": 0.13, "optB88-vdW": -0.14, "HSE06-D3(BJ)": -0.04, "ωB97M-V": -0.03, "spread": "0.27 eV (245%)"}, "vibrations": "estimated", "log10_prefactor_per_second_at_400_C": 12.4, "notes_on_the_results": {"doubts": ["By r²SCAN+rVV10 at 400 °C its product mostly falls back, so its rate rests on the assumed further step, and would be higher if that is quicker.", "Its saddle wasn't followed down to the reactants and the products.", "The search met a form of the layer that lies 0.35 eV below the one that it was given, and its energies count from that."]}}, "notes_on_the_results": {"doubts": ["The search met a form of the layer that lies 0.35 eV below the one that it was given, and its energies count from that."]}}}, "precursor_on_a_layer_with_one_molecule_missing": {"TiN(100)": {"doubts": ["Some of these results are doubtful; see the notes after them."], "whole_molecule": {"held_by": "the charge that it has traded with the surface, with no bond or hydrogen bond, going by distances", "shortest_distances_Å": {"its Cl to an inhibitor's H": 2.76}, "height_of_its_Mo_above_the_undisturbed_layer's_highest_heavy_atom_Å": -0.1, "bader_charge_of_the_bound_molecule_e": -0.43, "binding_energy_eV": {"r²SCAN+rVV10": -0.8, "rev-vdW-DF2": -0.58, "optB88-vdW": -0.87, "spread": "0.29 eV (36%)"}, "vibrations": "estimated", "desorption": {"log10_prefactor_per_second_at_400_C": 16.4, "log10_rate_constant_per_second": {"r²SCAN+rVV10": [10.1, 11.6, 12.4], "rev-vdW-DF2": [12.2, "at once", "at once"], "optB88-vdW": [9.4, 11.0, 12.0], "spread": [2.8, null, null]}}}, "other_reactions": [{"equation": "MoO₂Cl₂ → MoO₂Cl* + Cl*", "r²SCAN+rVV10": {"reaction_energy_eV": -0.33}, "notes_on_the_results": {"doubts": ["At 400 °C its product mostly falls back."]}}], "notes_on_the_results": {"doubts": ["The bound precursor is partly or wholly an ion, with no bond to the face or the layer. Such ions repel, so this binding holds only for about one to a cell, and doesn't show that they would fill the sites. No hybrid checked that transfer of charge, which semilocal functionals tend to overstate."]}}, "Al₂O₃": {"note": "These take the layer as given, though r²SCAN+rVV10 doesn't show it to stay at 250 or 400 or 550 °C.", "cell": "1.11 nm², with 191 atoms in the slab and its layer, 1×1 k-points and a cutoff of 540 eV", "doubts": ["Some of these results are doubtful; see the notes after them."], "whole_molecule": {"held_by": "bonding of its Mo to an inhibitor's O and hydrogen bonding of its Cl to an inhibitor's H", "shortest_distances_Å": {"its Cl to an inhibitor's H": 2.07, "its Mo to an inhibitor's O": 2.06}, "height_of_its_Mo_above_the_undisturbed_layer's_highest_heavy_atom_Å": -2.8, "bader_charge_of_the_bound_molecule_e": -0.16, "binding_energy_eV": {"r²SCAN+rVV10": -1.21, "rev-vdW-DF2": -0.9, "optB88-vdW": -1.22, "HSE06-D3(BJ)": -1.22, "ωB97M-V": -1.37, "spread": "0.47 eV (39%)"}, "vibrations": "estimated", "desorption": {"log10_prefactor_per_second_at_400_C": 18.4, "log10_rate_constant_per_second": {"r²SCAN+rVV10": [7.6, 10.0, 11.5], "rev-vdW-DF2": [10.6, 12.4, "at once"], "optB88-vdW": [7.5, 10.0, 11.5], "HSE06-D3(BJ)": [7.5, 9.9, 11.5], "ωB97M-V": [6.1, 8.8, 10.6], "spread": [4.5, 3.6, null]}}}, "fastest_reaction_by_r²SCAN+rVV10_at_400_C": {"equation": "[C₄H₉O₃P]H* + MoO₂Cl₂ → [C₄H₉O₃P]MoO₂Cl* + HCl, where the inhibitor's group is in square brackets", "doubts": ["Some of these results are doubtful; see the notes after them."], "sort": "an attack at the inhibitor's own O–H, with the precursor bonding to that group's free O", "reaction_energy_with_the_by_product_in_the_gas_eV": {"r²SCAN+rVV10": -0.45, "rev-vdW-DF2": -0.23, "optB88-vdW": -0.49, "HSE06-D3(BJ)": -0.49, "ωB97M-V": -0.67, "spread": "0.44 eV (98%)"}, "desorption_barrier_of_the_by_product_eV": "The products lie under 0.1 eV higher apart than where the path ended, which may be a strained state.", "vibrations": "estimated", "notes_on_the_results": {"doubts": ["Its energy rises all the way to its products, with no transition state.", "The search met a form of the layer that lies 0.65 eV below the one that it was given, and its energies count from that.", "Other bonds changed too, or an inhibitor was pushed up, and the energies include that."]}}, "other_reactions": [{"equation": "O–H* + MoO₂Cl₂ → O–MoO₂Cl* + HCl", "doubts": ["Its way in between the inhibitors wasn't followed all the way from the gas, and may have a higher point."], "r²SCAN+rVV10": {"reaction_energy_with_the_by_product_in_the_gas_eV": -0.84}, "notes_on_the_results": {"doubts": ["The search met a form of the layer that lies 1.01 eV below the one that it was given, and its energies count from that."]}}], "notes_on_the_results": {"doubts": ["The search met a form of the layer that lies 0.65 eV below the one that it was given, and its energies count from that.", "Other bonds changed too, or an inhibitor was pushed up, and the energies include that."]}}}, "comparison": {"about": "These are calculated steps on ideal slabs, and no forecast of whether or where a film grows, even where the methods agree. A rule that we built on such steps called 22 of 50 published cases of selective deposition rightly (44%), where always saying “no selectivity” gets 25. What follows comes from the same states as the rates above. The precursor's uptake is how often an empty site gains it for at least a second. Where the bound molecule stays that long, every collision is assumed to count, less any that a calculated saddle before that state turns back. Otherwise it's the collisions times the chance of its likeliest reaction that leaves its central atom there. It has a range where a product can fall back or carry that atom off, or where the whole molecule, if it ignored its neighbours, would fill most sites but leaves within a second, as the further step that uses that state up takes a second or no time. Where r²SCAN+rVV10 has a by-product leave within that second, its calculated exit is the further step, and gives no range. By our own criterion the inhibitor stays where a lone molecule takes the layer's form within 100 s at 100 Pa, and then can't return to the gas within a second. A form that loses an H to a metal, or an acidic one to a bare metallic nitride's N or a metal's adsorbed O (whose hop to the metal is assumed), stays instead unless it's over 0.2 eV uphill in free energy, with that H adsorbed or gone as H₂ at 0.1 Pa, and always where we lack the H's energy. The layer is then taken to be complete, unless heat removes one of its molecules, or takes one over the top of a scission on a metal (other than a β hydrogen's), within a second, which may only thin it, and the precursor then has no rate. Nor has it where a form that wouldn't last crosses such a top, or loses one of two fragments other than H, sooner than it returns to the gas. Otherwise, where no form stays the surface is taken to be clean, though a few molecules may still break there, and where only another form does, whose layer wasn't calculated, the precursor has no rate. A layer is full by our own cut-off on what a further molecule gains, and a missing molecule's site is as it was before the inhibitor came. Further bonds, cross-links and reactions of a molecule's leftover ligands are left out, and only a few sorts of loss were searched. A form that has given off a by-product is assumed not to return, though on a hydroxylated oxide it might, by taking a neighbouring OH's proton.", "the_inhibitor's_fate": {"TiN(100)": {"note": "These leave out a possible way of decomposing, which wasn't searched.", "r²SCAN+rVV10": ["stays", "stays", "stays"], "rev-vdW-DF2": ["stays", "stays", "stays"], "optB88-vdW": ["stays", "stays", "stays"]}, "Al₂O₃": {"r²SCAN+rVV10": ["thins or decomposes", "thins or decomposes", "thins or decomposes"], "rev-vdW-DF2": ["thins or decomposes", "thins or decomposes", "thins or decomposes"], "optB88-vdW": ["thins or decomposes", "thins or decomposes", "thins or decomposes"], "HSE06-D3(BJ)": ["thins or decomposes", "thins or decomposes", "thins or decomposes"], "ωB97M-V": ["thins or decomposes", "thins or decomposes", "thins or decomposes"]}}, "at_400_C": {"the inhibitor": "By r²SCAN+rVV10, on TiN(100) the inhibitor stays, and on Al₂O₃ it thins or decomposes. On TiN(100) the layer's form lasts only if the H that it loses is carried off. On TiN(100) the layer may decompose far sooner than calculated, by a scission that wasn't searched. On Al₂O₃ heat removes a better-held molecule of the layer in very roughly 10^-7 s (BuPO₃H₂* → BuPO₃H₂, +1.9 eV). What that leaves can differ from the calculated gap."}}, "run_times": {"about": "Measured hours of all the calculations that this pair draws on, most of which other records share. A card is a GPU.", "programs": ["dft", "dft", "PET-MAD-S 1.6.0", "dft-python", "simple-dftd3 1.7"], "r²SCAN+rVV10": {"core_hours": 2550.56}, "rev-vdW-DF2": {"core_hours": 350.79}, "optB88-vdW": {"core_hours": 291.84}, "HSE06-D3(BJ)": {"core_hours": 6.2, "card_hours": 0.21}, "ωB97M-V": {"core_hours": 13.07, "card_hours": 0.38}, "searches, and other runs": {"core_hours": 1641.75, "card_hours": 0.28}}}